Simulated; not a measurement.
{"formula": "C14H14N12O6Zn", "space_group": "P-1", "property": "orbital make-up of the electronic states", "method": {"name": "r²SCAN+rVV10, with Löwdin's projections of the states", "program": "our DFT code", "known_error": "In our tests on 61 crystals, our DFT code and VASP agreed within 0.05 eV on a centre and 1 point on a share nine times in ten, but another choice of orbitals often changes a share by 10 to 60% of itself, and typically moves a centre by 0.1 eV, or by 0.3 for an early metal's d and 0.7 for a metal's p."}, "notes": ["Our DFT code projects the states on free atoms' orbitals, made orthogonal by Löwdin's method, and our own script averages over energy, so counts and shares are approximate.", "A shell's centre is the mean energy of the middle 80% of its filled states, over all its element's atoms, and its marks are the means around their 10% and 90% points. Its count includes its share of the bonds, so a formally empty shell has one too.", "What a shell has below the lowest energy that is counted, as in the 2s bands of N, O and F, is left out, so its count can be short.", "In our tests against measurement (in arXiv:1505.05245 and arXiv:2007.11150), r²SCAN put the d states of Zn and Cd 1.6 to 3.2 eV too high.", "Energies are from the valence-band top, and states are counted down to −12 eV, or −17 for Zn 3d. A shell may have gaps between its marks, so its centre is a mean and needn't be a level. Weight in a distant band can pull a mark far out, and the centre too.", "The shares of the highest filled and the lowest empty state are means over any states that are degenerate with them. Those within 0.3 eV can differ, since a flatter band nearby can outweigh that state.", "The rest of the states lies in shells that aren't named, such as most elements' outer s, or in no orbital, as between the atoms. Most metals' empty p shells aren't projected on, so their neighbours' counts and shares take in part of that weight.", "The remaining notes are on the crystal's structure and ground state.", "The gap in r²SCAN+rVV10 is typically 20 to 30% too narrow, by our tests."], "values": {"filled_shells": {"Zn 3d": {"electrons_per_atom": 10.0, "centre_eV": -3.85, "lower_mark_eV": -5.0, "upper_mark_eV": -1.9}, "C 2p": {"electrons_per_atom": 2.5, "centre_eV": -5.45, "lower_mark_eV": -9.7, "upper_mark_eV": -1.3}, "O 2p": {"electrons_per_atom": 4.9, "centre_eV": -3.23, "lower_mark_eV": -7.3, "upper_mark_eV": -0.5}, "N 2p": {"electrons_per_atom": 3.2, "centre_eV": -4.29, "lower_mark_eV": -9.6, "upper_mark_eV": -1.2}, "H 1s": {"electrons_per_atom": 0.6, "centre_eV": -6.01, "lower_mark_eV": -9.2, "upper_mark_eV": -3.2}}, "shares_within_0.3_eV_of_the_valence_band_top_percent": {"O 2p": 39, "N 2p": 25, "C 2p": 16, "Zn 3d": 10, "H 1s": 3, "the rest": 7}, "shares_within_0.3_eV_of_the_conduction_band_bottom_percent": {"N 2p": 58, "C 2p": 38, "the rest": 4}, "shares_of_the_highest_filled_state_percent": {"O 2p": 35, "N 2p": 27, "C 2p": 16, "Zn 3d": 10, "H 1s": 3, "the rest": 8}, "shares_of_the_lowest_empty_state_percent": {"N 2p": 58, "C 2p": 37, "the rest": 4}}, "structure": {"cell": {"a": 7.336, "b": 7.934, "c": 8.598, "alpha": 90.79, "beta": 95.72, "gamma": 115.65}, "sites": [["Zn", "1a", 0, 0, 0], ["C", "2i", 0.1553, 0.2563, 0.4936], ["C", "2i", 0.1636, 0.8841, 0.7275], ["C", "2i", 0.1699, 0.7959, 0.5887], ["C", "2i", 0.1616, 0.164, 0.3561], ["C", "2i", 0.1993, 0.5989, 0.1982], ["C", "2i", 0.2153, 0.7873, 0.1438], ["C", "2i", 0.3308, 0.3354, 0.6133], ["O", "2i", 0.0553, 0.7741, 0.0635], ["O", "2i", 0.3107, 0.1684, 0.0032], ["O", "2i", 0.3739, 0.9328, 0.1838], ["N", "2i", 0.0106, 0.723, 0.4793], ["N", "2i", 0.0029, 0.0973, 0.245], ["N", "2i", 0.3517, 0.4566, 0.7333], ["N", "2i", 0.3931, 0.6037, 0.2583], ["N", "2i", 0.4735, 0.5074, 0.1868], ["N", "2i", 0.491, 0.2967, 0.6158], ["H", "2i", 0.0993, 0.5625, 0.2908], ["H", "2i", 0.1335, 0.4911, 0.1021], ["H", "2i", 0.2944, 0.9428, 0.8153], ["H", "2i", 0.2948, 0.1446, 0.3349], ["H", "2i", 0.3067, 0.7837, 0.5658], ["H", "2i", 0.359, 0.2957, 1.0497], ["H", "2i", 0.3649, 0.1005, 0.0764]], "relaxed_in": "r²SCAN+rVV10", "starting_structure": "a measured one from the Crystallography Open Database"}, "ground_state": {"method": "r²SCAN+rVV10", "program": "our DFT code", "energy_above_hull_meV_per_atom": 254, "magnetic_order": "none"}, "notes_on_the_results": {"notes": ["The remaining notes are on the crystal's structure and ground state.", "Its volume ends 7% smaller than in the measured structure from which it began. The calculation leaves out thermal and zero-point expansion."]}, "run_times": {"this_property": ["Our DFT code, r²SCAN+rVV10 single point with density of states (47 atoms, 48 k-points, 504-point k-mesh for the density of states): 1.9 min on 16 vCPUs (AMD EPYC)."]}}